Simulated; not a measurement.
{"formula": "Ba2Pt6GaGe", "space_group": "R-3m", "property": "optical response and colour of a metal", "method": {"name": "r²SCAN", "program": "dft", "known_error": "In our tests on 21 metals, its reflectance near 633 nm missed the measured one by 4 percentage points in the median, but by 19 to 28 in copper, TiN and AuAl₂, and in an earlier test by 38 in VN."}, "notes": ["The spectrum is that of independent particles, without local fields or spin–orbit coupling. The free electrons' damping isn't calculated, but taken as 0.1 eV. The transitions between bands are smeared by 0.1 eV, and their lifetimes, which would smooth peaks and dips, are left out.", "A reflectance is a flat surface's at normal incidence, and the colour is that of its mirror reflection in daylight. They and ε are means over polarisations. The film is free-standing and has that mean ε, and the sunlight is AM1.5G. The sphere is far smaller than the wavelength, and a value for a range is a mean over photon energy. The dip is the lowest clear local minimum from 390 to 750 nm, and its place is only rough.", "The lowest plasmon is taken as the first energy at which ε₁ rises through zero with an ε₂ under 2, or under 5 if that zero is sharp. The strongest peak of energy loss can lie far higher. Over 8 eV ε₁ often grazes zero, so the plasmon can be many eV wide, and another zero could have counted. Its energy hasn't been tested against measurement."], "values": {"unscreened_plasma_energy_of_free_electrons_eV": 3.24, "least_unscreened_plasma_energy_over_polarisations_eV": 1.75, "polarisation_of_plasmon_and_onset": "across c", "lowest_plasmon_eV": 11.24, "interband_onset_eV": null, "reflectance_percent": {"450 nm": 54, "550 nm": 48, "633 nm": 50, "650 nm": 51}, "permittivity_at_633_nm": {"ε1": 2.1, "ε2": 17}, "dip_in_reflectance": {"wavelength_nm": 520, "reflectance_percent": 47}, "interband_ε2": {"0.5 eV": 48, "0.75 eV": 37, "1 eV": 21, "1.25 eV": 17, "1.5 eV": 19, "2 eV": 17, "3 eV": 12, "5 eV": 5.4}, "colour_CIELAB": {"L*": 76, "a*": 4, "b*": -3, "C*": 5}, "sunlight_absorbed_by_an_opaque_piece_percent": 47, "daylight_through_a_10_nm_film_percent": 28, "width_of_hyperbolic_range_eV": 0.0, "absorption_of_a_small_sphere_in_water_um2_per_um3": {"400 to 700 nm": 16, "700 to 1350 nm": 5.7}, "mean_interband_ε2_from_800_to_2500_nm": 26}, "structure": {"cell": {"a": 6.732, "c": 16.706}, "sites": [["Ba", "6c", 0, 0, 0.2916], ["Pt", "18h", 0.1334, 0.8666, 0.1204], ["Ga", "3a", 0, 0, 0], ["Ge", "3b", 0, 0, 0.5]], "relaxed_in": "r²SCAN", "starting_structure": "a calculated one from the Alexandria database"}, "ground_state": {"method": "r²SCAN", "program": "dft", "energy_above_hull_meV_per_atom": 37, "magnetic_order": "none"}, "notes_on_the_results": {"notes": ["The free electrons' plasma energy is 3.24 eV (3.8 across c and 1.8 along c). The plasmon is given for light polarised across c, where the crystal conducts best. That polarisation's ε₁ first rises through zero at 1.58 eV, but with an ε₂ of 19 that is too damped to count as a plasmon. The lowest zero that is sharp, or has little loss, is the plasmon at 11.24 eV.", "For light polarised across c, the ε₂ of the transitions between bands is already over 1 at 0.3 eV, the lowest energy that is looked at, so no onset is given. A clear window, in which it stays under 1 just above the plasmon, is looked for only where the plasmon lies under 5 eV.", "At 633 nm, by axis, ε is −1.2 + 18i across c and 8.7 + 16i along c. Depending on the polarisation, it reflects 53% across c and 44% along c, a contrast of 9 points.", "The absorption of a small sphere of it in water has no strong, clear peak between 0.5 and 5 eV, but rises to 69 μm² per μm³ by 5 eV. The sphere's plasmon needs ε₁ near −3.5 and a small ε₂.", "From 1.77 eV to 3.61 eV, ε₁ is negative for one polarisation and positive for another, and that is the widest of several such stretches. But to count as hyperbolic it has to be larger in size than ε₂ in both, and no such range is 0.05 eV wide. Within that stretch it comes nearest at 2.75 eV, where ε is −6.1 + 14i across c and 6.7 + 16i along c."]}, "run_times": {"this_property": ["r²SCAN single point with independent-particle optics (10 atoms, 7×7×7 k-mesh, 181 bands, k·p interpolation between the k-points): 1.9 min on 4 vCPUs (AMD EPYC)."]}}